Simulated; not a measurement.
{"formula": "CoPt3", "space_group": "Pm-3m", "property": "the elastic constants, and the bulk, shear and Young's moduli, in a hybrid", "method": {"name": "small strains in a hybrid, starting from the crystal as relaxed in r²SCANh", "program": "dft", "run_in": "r²SCANh", "in_general": "The crystal is strained slightly along each independent direction, in the hybrid that relaxed it and its own magnetic order. Each cell's atoms are relaxed on a coarse k-mesh, and r²SCAN's change of stress on a fine one corrects for that, except in a magnetic or correlated insulator, or where a strain nearly closes r²SCAN's gap. The moduli are Hill's means at 0 K. The DFT code relaxes the crystal and each strained cell's atoms, and gives the stresses. Our own scripts combine them and fit the constants.", "caveats": ["Those differ slightly, which adds to the error of any difference between the runs, and can by itself fail a check."]}, "caution": "Some of these results are doubtful; see the notes after them.", "values": {"bulk_modulus_in_GPa": 240, "shear_modulus_in_GPa": 94, "Young's_modulus_in_GPa": 250}, "structure": {"cell": {"a": 3.873}, "sites": [["Co", "1a", 0, 0, 0], ["Pt", "3c", 0, 0.5, 0.5]], "relaxed_in": "r²SCANh", "starting_structure": "a measured one from the Crystallography Open Database"}, "notes_on_the_results": {"notes": ["The DFT code strained the relaxed crystal in r²SCANh. Its largest moment is 2.43 μB. Its stresses are corrected for a coarse k-mesh by runs of r²SCAN. r²SCAN has next to no gap there, so that correction is rough. With unscreened exchange a metal's shear constants may be further off. HSE06 is poor for d metals. In a magnetic alloy or element, r²SCANh has several states of the d orbitals, and one of lower symmetry may lie below this one. In our tests in HSE06 one did in four of eight such metals, by 0.04 to 0.21 eV per atom.", "Elastic constants in GPa (atoms relaxed under strains of about 2%): C₁₁ = 329, C₁₂ = 195, C₄₄ = 119.", "A polycrystal, by Hill's mean: bulk modulus 240 GPa, shear modulus 94.5 GPa, Young's modulus 250 GPa, Poisson's ratio 0.33.", "With 686 k-points on the coarse mesh in place of 500, the bulk and shear moduli are 241 and 93.2 GPa, and single strains' stiffnesses move by up to 3%.", "Held at the hybrid's lattice and not its own, and with its atoms relaxed, r²SCAN gives a bulk modulus of 241 GPa and a shear modulus of 95.5 GPa."], "on_the_method": {"caveats": ["The DFT code strained the relaxed crystal in r²SCANh. Its largest moment is 2.43 μB. Its stresses are corrected for a coarse k-mesh by runs of r²SCAN.", "With 686 k-points on the coarse mesh in place of 500, the bulk and shear moduli are 241 and 93.2 GPa, and single strains' stiffnesses move by up to 3%.", "r²SCAN has next to no gap there, so that correction is rough. With unscreened exchange a metal's shear constants may be further off. HSE06 is poor for d metals. In a magnetic alloy or element, r²SCANh has several states of the d orbitals, and one of lower symmetry may lie below this one. In our tests in HSE06 one did in four of eight such metals, by 0.04 to 0.21 eV per atom."]}}, "run_times": {"this_calculation": ["r²SCAN relaxation in a fixed cell for the elastic constants, 3 runs (4 atoms, 19×19×19 k-mesh, spin-polarised, 1 step): 27 s to 1.8 min each on 16 vCPUs (AMD EPYC), summing to 3.3 min.", "r²SCANh relaxation in a fixed cell for the elastic constants, 3 runs (4 atoms, 500 k-points, spin-polarised, 1 step): 2.2 to 4.1 min each on 16 vCPUs, summing to 9.5 min.", "r²SCAN single point for the elastic constants, 5 runs (4 atoms, spin-polarised): from 14 s (500 k-points) to 34 s (686 k-points) on 4 vCPUs (Intel Xeon), summing to 2.4 min.", "r²SCAN single point for the elastic constants (4 atoms, 19×19×19 k-mesh, spin-polarised): 75 s on 4 vCPUs (Intel Xeon).", "r²SCAN single point for the elastic constants, 2 runs (4 atoms, 19×19×19 k-mesh, spin-polarised): 35 to 66 s each on 16 vCPUs.", "r²SCANh single point for the elastic constants, 2 runs (4 atoms, 686 k-points, spin-polarised): 1.7 to 3.4 min each on 16 vCPUs (AMD EPYC).", "Together these used 5.5 vCPU-hours."]}}